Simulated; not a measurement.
{"formula": "Mg2Co3O8", "space_group": "P6_3mc", "property": "lattice thermal conductivity", "of": {"temperature_K": 600}, "method": {"name": "the phonons' Boltzmann equation with three-phonon, four-phonon and isotope scattering but none by spins, and wave-like tunnelling between branches, on forces from r²SCAN+U", "program": "The DFT code, phono3py 4.13 and FourPhonon 1.3, with our own scripts for the force constants", "known_error": "In our test of r²SCAN near 300 K on 44 crystals that are bonded in three dimensions, it lay typically 13% above single crystals' measured values and 50% above polycrystals', and one in ten was off by a factor of 2. None of those was a metal or a magnet, or held hydrogen."}, "notes": ["The conductivity is a mean over directions, for the perfect lattice as it is at 0 K, whether or not that survives to this temperature.", "The force constants were fitted to the forces in 54 randomly displaced supercells, with Born charges found by perturbation theory with PBEsol+U, on the crystal as relaxed in that, with a U of 3.32 eV on Co.", "The forces are those of the ferromagnetic state that was calculated, at 0 K. Heat that the spins carry is left out, and so is their scattering of phonons. That scattering would lower the lattice's part, above all where the spins are disordered. In our test at 300 K, MnF₂, MnO and MnTe, and NiO and Fe₂O₃ with a U, came out at 0.7 to 1.4 times their measured conductivities, but Cr₂O₃ at 3.4 times.", "The strongest bonds set the cubic forces' share, which says little of a loosely held atom.", "The carriers' medians are weighted by the heat that each mode carries, and that of the free path needn't be the product of the other two. These medians follow whichever modes still carry the heat, so more scattering can raise them.", "The carriers' speed along a direction is only its part that way, and the figures that name no direction are of the mean.", "Branches are counted from the lowest at each wavevector.", "The phonons' mesh has 245 wavevectors, and a listed mode's share of the heat is that of all its equivalent wavevectors together. The modes nearest Γ also stand for the longer waves that the mesh misses, so their shares, and those of the lowest frequencies, depend on the mesh.", "Tunnelling between branches is in the conductivity, and is left out of the shares of the heat and of the medians.", "The crystal is taken as perfectly ordered, and any mixing of its elements on one kind of site, as in a solid solution, would usually lower the conductivity, and greatly if their masses differ widely.", "An element's sites are numbered in the order in which the structure lists them.", "The heat capacity and the diffusivity too are the vibrations' alone.", "Wavevectors q are in the reciprocal axes of the conventional cell.", "The remaining notes are on the crystal's structure and ground state.", "In our tests on oxides, the gap in r²SCAN with a U missed measured ones by 0.5 eV on average, and was about as often too wide as too narrow.", "r²SCAN+U can choose the wrong magnetic order, or give one to a crystal that really has none."], "caution": "The crystal's structure or ground state is in some doubt; see the notes after the results.", "structure": {"cell": {"a": 5.648, "c": 9.236}, "sites": [["Mg", "2b", "1/3", "2/3", 0], ["Mg", "2b", "1/3", "2/3", 0.4033], ["Co", "6c", 0.1641, 0.8359, 0.6802], ["O", "2a", 0, 0, 0.0733], ["O", "2b", "1/3", "2/3", 0.788], ["O", "6c", 0.1575, 0.8425, 0.2788], ["O", "6c", 0.4813, 0.5187, 0.5655]], "relaxed_in": "r²SCAN+U (U = 2.3 eV on Co)", "starting_structure": "a calculated one from the Alexandria database"}, "values": {"conductivity_W_per_m_K": 10, "conductivity_by_axis_W_per_m_K": {"a": 13, "b": 13, "c": 5.3}, "isotopically_pure_conductivity_W_per_m_K": 10, "conductivity_in_100_nm_grains_W_per_m_K": 7.1, "conductivity_by_axis_within_one_100_nm_grain_W_per_m_K": {"a": 8.9, "b": 8.9, "c": 3.6}, "frequency_below_which_heat_is_carried_in_100_nm_grains_cm-1": {"50%": 115, "90%": 226}, "percent_of_heat_by_the_lowest_three_branches_in_100_nm_grains": 55, "lattice_thermal_diffusivity_mm2_per_s": 2.7, "isochoric_heat_capacity_MJ_per_m3_K": 3.8, "heat_carriers": {"median_free_path_nm": 30, "median_speed_km_per_s": 4.2, "median_lifetime_ps": 6.2, "percent_of_heat_capacity_that_carries_half_the_heat": 0.81}, "heat_carriers_along_the_best_direction": {"median_speed_km_per_s": 3.6, "median_lifetime_ps": 5.9, "percent_of_heat_capacity_that_carries_half_the_heat": 0.57}, "heat_carriers_along_the_worst_direction": {"median_speed_km_per_s": 2.7, "median_lifetime_ps": 8.1, "percent_of_heat_capacity_that_carries_half_the_heat": 0.29}, "frequency_below_which_heat_is_carried_cm-1": {"50%": 90, "90%": 213}, "percent_of_heat_by_frequency_cm-1": {"0 to 50": 17, "50 to 100": 37, "100 to 150": 23, "150 to 200": 11, "200 to 250": 7, "250 to 300": 1, "over 300": 4}, "percent_of_heat_by_branch": {"1": 17, "2": 25, "3": 23, "4": 6, "5": 11, "6": 4, "7 to 78": 13}, "modes_that_carry_the_most_heat": [{"branch": 3, "at": "q = (1/7, 0, 0)", "equivalent_wavevectors": 6, "frequency_cm-1": 81, "speed_km_per_s": 8.1, "lifetime_ps": 18, "percent_of_heat": 9.5}, {"branch": 2, "at": "q = (1/7, 0, 0)", "equivalent_wavevectors": 6, "frequency_cm-1": 44, "speed_km_per_s": 4.4, "lifetime_ps": 42, "percent_of_heat": 6.6}, {"branch": 3, "at": "q = (1/7, 0, 1/5)", "equivalent_wavevectors": 12, "frequency_cm-1": 90, "speed_km_per_s": 7.5, "lifetime_ps": 8.7, "percent_of_heat": 6.4}, {"branch": 1, "at": "q = (1/7, 0, 1/5)", "equivalent_wavevectors": 12, "frequency_cm-1": 47, "speed_km_per_s": 3.8, "lifetime_ps": 21, "percent_of_heat": 4.1}, {"branch": 2, "at": "q = (1/7, 0, 1/5)", "equivalent_wavevectors": 12, "frequency_cm-1": 50, "speed_km_per_s": 4.2, "lifetime_ps": 17, "percent_of_heat": 3.9}, {"branch": 3, "at": "q = (0, 0, 1/5)", "equivalent_wavevectors": 2, "frequency_cm-1": 47, "speed_km_per_s": 6.3, "lifetime_ps": 32, "percent_of_heat": 2.6}, {"branch": 5, "at": "q = (1/7, 1/7, 1/5)", "equivalent_wavevectors": 12, "frequency_cm-1": 139, "speed_km_per_s": 6.6, "lifetime_ps": 5.1, "percent_of_heat": 2.3}, {"branch": 2, "at": "q = (1/7, 1/7, 1/5)", "equivalent_wavevectors": 12, "frequency_cm-1": 82, "speed_km_per_s": 4.6, "lifetime_ps": 9.4, "percent_of_heat": 2.2}], "heat_capacity_weighted_anharmonic_linewidth_percent_of_frequency": 1.6, "cubic_forces_at_classical_thermal_displacements_percent_of_harmonic": 18, "four_phonon_percent_of_heat_carrying_phonons_scattering": 5, "tunnelling_percent_of_conductivity": 6}, "ground_state": {"method": "r²SCAN+U", "program": "dft", "energy_above_hull_meV_per_atom": 79, "magnetic_order": "ferromagnetic", "kind_of_order_is_decided_in_this_method": false}, "notes_on_the_results": {"notes": ["The conductivity would be 5% higher without four-phonon scattering, and unchanged in the relaxation-time approximation.", "Our own correction for the longest sound waves, which phono3py's mesh samples poorly, gives 15% of the conductivity.", "The grains' walls are taken to scatter every phonon. The conductivity in grains includes 0.67 W/(m K) of tunnelling, which was calculated again with the walls' scattering added to the modes' widths. The values by axis within one grain include tunnelling.", "Tunnelling isn't calculated again for the mean values without four-phonon scattering and with one isotope of each element, but is held at 0.66 W/(m K).", "By the fitted force constants, the lowest optical mode at Γ is 91 cm⁻¹, moving the atoms mostly perpendicular to c, with 60% of its kinetic energy on Co and 35% on O (14% on O3 and 11% on O4); and the lowest mode of the waves that double the cell, at A, is 59 cm⁻¹, moving the atoms mostly perpendicular to c, with 53% of its kinetic energy on Co, 36% on O (14% on O3 and 13% on O4) and 11% on Mg. A mode can be low because its atoms are heavy, so these shares needn't show which atom is held most loosely.", "A separate calculation of its harmonic spectrum, by frozen waves, found no imaginary mode at its own wavevectors.", "The remaining notes are on the crystal's structure and ground state.", "The magnetic order is undecided, since the lowest states are too close to rank with confidence.", "The gap depends on the order: in r²SCAN+U and on the same k-points, another state, with opposed spins and no net moment, has a gap that is 0.23 eV wider."]}, "run_times": {"this_property": ["Drawing of randomly displaced supercells: 2 s on 4 vCPUs (AMD EPYC).", "r²SCAN+U single point, 58 runs (spin-polarised): from 34 s (78 atoms, 2×2×2 k-mesh) to 2.6 min (130 atoms, 12 k-points) on 16 vCPUs, summing to 72 min.", "PBEsol+U single point, 4 runs (26 atoms, spin-polarised): from 19 s (48 k-points) to 53 s (192 k-points) on 4 vCPUs (AMD EPYC), summing to 2.4 min.", "PBEsol+U search for the lowest filling of the orbitals (26 atoms, 18 k-points, spin-polarised, light settings): 82 s on 4 vCPUs (AMD EPYC).", "PBEsol+U relaxation (26 atoms, 100 k-points, spin-polarised, 5 steps): 21 s on 16 vCPUs (AMD EPYC).", "PBEsol+U single point with band energies, 2 runs (26 atoms, 196 k-points, spin-polarised): 27 s (bands at 30 k-points) and 34 s (bands at 66 k-points) on 16 vCPUs (AMD EPYC).", "PBEsol+U single point with band energies (26 atoms, 196 k-points, bands at 6 k-points, spin-polarised): 55 s on 4 vCPUs (AMD EPYC).", "PBEsol+U DFPT permittivity and Born charges with their ground state (26 atoms, 144 k-points, further k-points of its own for the field's response, spin-polarised): 72 s on 16 vCPUs (AMD EPYC).", "phono3py and FourPhonon, phonon Boltzmann transport with three-phonon scattering and randomly sampled four-phonon processes, after a fit of force constants to given forces (26 atoms, 245 three-phonon q-points): 5.5 min on 16 vCPUs (AMD EPYC).", "Together these used 22 vCPU-hours."]}}